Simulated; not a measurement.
{"formula": "Sc", "space_group": "P6_3/mmc", "property": "Bader charges", "method": {"name": "r²SCAN, with Bader's analysis of the density", "program": "our DFT code", "known_error": "In our tests on over 100 crystals, our DFT code's and VASP's mean charges of an element differed by 0.01 e in the median, and by about 0.3 e at most, in perchlorates, where our DFT code's match a calculation with all the electrons."}, "notes": ["A Bader charge is not an oxidation state: in a salt it's usually smaller, and in an alloy it also counts how the atoms share the space.", "Our own script averages the atoms' charges, and gives any maximum of the density on a bond between two like atoms of a non-metal or metalloid to those atoms.", "Electrons between the atoms, as in an electride, count as an atom's unless the density has a maximum there.", "The remaining notes are on the crystal's structure and ground state.", "r²SCAN can give a metal moments that are too large, or that the real one lacks, and can choose the wrong order."], "caution": "Some of these results are doubtful; see the notes after them.", "values": {"mean_charges_e": {"Sc": null}, "mean_basin_volumes_Å3": {"Sc": 23.2}, "electrons_outside_the_atoms_per_formula_unit": null}, "structure": {"cell": {"a": 3.287, "c": 5.333}, "sites": [["Sc", "2c", "1/3", "2/3", 0.25]], "relaxed_in": "r²SCAN", "starting_structure": "a measured one from the Crystallography Open Database"}, "ground_state": {"method": "r²SCAN", "program": "our DFT code", "energy_above_hull_meV_per_atom": 0, "magnetic_order": "ferromagnetic"}, "notes_on_the_results": {"notes": ["The density has maxima away from the nuclei, whose 0.22 electrons per formula unit belong to no atom.", "Some are so faint that a small change of the density could remove them. Sc has +0.22 e with them and about +0.00 without, so its charge is not settled.", "The basins leave out 7% of the cell, where the density is under 0.001 electrons per bohr³ or belongs to no atom."]}, "run_times": {"this_property": ["Our DFT code, r²SCAN single point with Bader charges (2 atoms, 5,600 k-points, spin-polarised): 23 s on 4 vCPUs (AMD EPYC)."]}}